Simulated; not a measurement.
{"formula": "Ca2PdPtZn", "space_group": "Imm2", "property": "plasma frequency and Fermi velocity", "method": {"name": "r²SCAN", "program": "The DFT code and BoltzTraP2 26.3.1", "known_error": "In our tests on 28 metals, its plasma frequencies missed the measured ones by 13% in the median and were mostly too high, most of all in the magnets Fe and FeSn, at 1.7 and 2.6 times the measured."}, "notes": ["BoltzTraP2 interpolated the bands from 331 irreducible k-points. The sums over the Fermi surface are at 300 K, without spin–orbit coupling. The plasma frequency is Drude's, unscreened. All electrons are taken to have one mean free path λ, which isn't calculated. Correlations that make electrons heavier are left out."], "values": {"plasma_frequency_eV": 5.03, "rms_fermi_velocity_1e5_m_per_s": 6.99, "resistivity_times_mean_free_path_1e-16_ohm_m2": 14.4, "lowest_plasma_frequency_eV": 4.42, "highest_plasma_frequency_eV": 5.79, "resistivity_times_mean_free_path_along_best_axis_1e-16_ohm_m2": 11.2, "resistivity_times_mean_free_path_along_worst_axis_1e-16_ohm_m2": 19.2}, "structure": {"cell": {"a": 4.23, "b": 8.703, "c": 5.708}, "sites": [["Ca", "4d", 0, 0.3021, 0], ["Pd", "2a", 0, 0, 0.2549], ["Pt", "2a", 0, 0, 0.7405], ["Zn", "2b", 0, 0.5, 0.4944]], "relaxed_in": "r²SCAN", "starting_structure": "a calculated one from the Open Quantum Materials Database"}, "ground_state": {"method": "r²SCAN", "program": "dft", "energy_above_hull_meV_per_atom": 0, "magnetic_order": "none"}, "notes_on_the_results": {"notes": ["The plasma frequency is 5.79 eV along a, 4.78 along c and 4.42 along b, with a root mean square of 5.03. On their own k-mesh, these sums have 0.42 states per eV and atom at the Fermi level.", "The resistivity times λ is 11.2 × 10⁻¹⁶ Ω m² along a, 15.0 along c and 19.2 along b, with a harmonic mean of 14.4."]}, "run_times": {"this_property": ["r²SCAN single point with band energies, 3 runs (5 atoms, 576 k-points): from 26 s (bands at 136 k-points) to 35 s (bands at 320 k-points) on 4 vCPUs (AMD EPYC), summing to 96 s.", "BoltzTraP2, band interpolation and Boltzmann transport, 2 runs (5 atoms, 4 bands): 11 s (136 irreducible k-points) and 11 s (331 irreducible k-points) on 4 vCPUs (Intel Xeon).", "Together these used 7.9 vCPU-minutes."]}}